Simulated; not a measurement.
{"formula": "YMnCoP2", "space_group": "I-4m2", "property": "Bader charges", "method": {"name": "r²SCAN, with Bader's analysis of the density", "program": "our DFT code", "known_error": "In our tests on over 100 crystals, our DFT code's and VASP's mean charges of an element differed by 0.01 e in the median, and by about 0.3 e at most, in perchlorates, where our DFT code's match a calculation with all the electrons."}, "notes": ["A Bader charge is not an oxidation state: in a salt it's usually smaller, and in an alloy it also counts how the atoms share the space.", "Our own script averages the atoms' charges, and gives any maximum of the density on a bond between two like atoms of a non-metal or metalloid to those atoms.", "Electrons between the atoms, as in an electride, count as an atom's unless the density has a maximum there.", "The remaining notes are on the crystal's structure and ground state.", "r²SCAN puts the magnetic metals Cr, Fe and Co too low in energy beside many of their compounds, so one that has been made can seem unstable, most of all where that element is among its competing phases."], "values": {"mean_charges_e": {"Y": 1.72, "Mn": 0.3, "Co": -0.11, "P": -0.96}, "mean_basin_volumes_Å3": {"Y": 13.9, "Mn": 10.8, "Co": 11.4, "P": 16.7}}, "structure": {"cell": {"a": 3.807, "c": 9.597}, "sites": [["Y", "2a", 0, 0, 0], ["Mn", "2c", 0, 0.5, 0.25], ["Co", "2d", 0, 0.5, 0.75], ["P", "4e", 0, 0, 0.3657]], "relaxed_in": "r²SCAN", "starting_structure": "a calculated one from the Alexandria database"}, "ground_state": {"method": "r²SCAN", "program": "our DFT code", "energy_above_hull_meV_per_atom": 181, "magnetic_order": "none"}, "run_times": {"this_property": ["Our DFT code, r²SCAN single point with Bader charges (5 atoms, 1,600 k-points): 22 s on 4 vCPUs (AMD EPYC)."]}}